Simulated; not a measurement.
{"formula": "CaPdSn", "space_group": "Pnma", "property": "Mössbauer parameters", "of": {"nucleus": "119Sn"}, "method": {"name": "r²SCAN", "program": "dft", "known_error": "In our tests its isomer shifts missed 27 measured ones by 0.12 mm/s on average, and its splittings were typically a quarter off, and too large for tin(II)."}, "notes": ["The parameters are for atoms at rest. Velocities are for the γ ray of 23.87 keV. The splitting has the sign of eQVzz, for the excited level's tabulated quadrupole moment Q of −132 mb (Stone, IAEA, INDC(NDS)-0833, 2021).", "The isomer shift is against CaSnO₃ or SnO₂, from the density at the nucleus by a straight line that is fitted to the measured shifts of 27 sites. How well it ranks similar crystals hasn't been tested.", "Spin–orbit coupling is left out, which can move the gradients at and beside Sn. In our tests it moved some heavy elements' by next to nothing, and Bi's in Bi₂Se₃ by over half."], "caution": "The crystal's structure or ground state is in some doubt; see the notes after the results.", "values": {"sites": {"Sn": {"isomer_shift_mm_per_s": 1.83, "quadrupole_splitting_mm_per_s": -1.0, "Vzz_1e21_V_per_m2": 11.5, "asymmetry": 0.57, "Vzz_axis": "at 57° to its shortest bond (to Pd)"}}}, "structure": {"cell": {"a": 7.36, "b": 4.637, "c": 7.967}, "sites": [["Ca", "4c", 0.0192, 0.25, 0.1884], ["Pd", "4c", 0.2933, 0.25, 0.8961], ["Sn", "4c", 0.1699, 0.25, 0.575]], "relaxed_in": "r²SCAN", "starting_structure": "a calculated one from the Materials Project"}, "ground_state": {"method": "r²SCAN", "program": "dft", "energy_above_hull_meV_per_atom": 0, "magnetic_order": "none"}, "notes_on_the_results": {"notes": ["By Löwdin's projections, Sn's valence shell holds 1.42 s and 3.05 p electrons, of which the p orbital along the axis of Vzz holds 0.93 electrons, and the two across it 1.06 each on average. These counts move charge from anions to cations, so they compare only between sites with like neighbours, and to about 0.03 electron. In our tests an imbalance of under 0.2 electron followed the gradient poorly. In a few test crystals an s electron was worth about +3.6 mm/s of shift, and a p electron −0.4.", "The remaining notes are on the crystal's structure and ground state.", "Learned potentials relaxed some other structures of this formula and put them higher, and DFT didn't calculate them, so one may still be lower."]}, "run_times": {"this_property": ["r²SCAN single point with electric field gradients (12 atoms, 672 k-points): 16 s on 16 vCPUs (AMD EPYC).", "r²SCAN single point with electric field gradients (12 atoms, 320 k-points): 30 s on 4 vCPUs (AMD EPYC).", "r²SCAN single point (12 atoms, 320 k-points): 47 s on 4 vCPUs (AMD EPYC).", "Together these used 9.4 vCPU-minutes."]}}